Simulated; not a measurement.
{"material": "amorphous Hf₇₆Al₁₃Zr₁₁ oxide", "family": "amorphous high-κ oxides", "design": {"base": "Hf", "second": "Zr", "second_percent": 11, "third": "Al", "third_percent": 13, "fourth": null, "fourth_percent": 0, "nitrogen": 0}, "nominal_atomic_percent": {"Al": 4.43, "Hf": 25.89, "O": 65.93, "Zr": 3.75}, "method": "One cell of this glass, which learned potentials quenched from the melt and DFT then relaxed. One cell's values scatter about the glass's. Springs kept the hot anions from pairing. So fast a quench leaves more disorder than a real glass has, and the composition may really crystallise or unmix. VASP then calculated the cells in r²SCAN+rVV10 at one k-point, without spin. A cell counts as relaxed if no force is over 0.15 eV/Å. A learned potential proposes how the ions follow a strain or a field, and directions in which it slides are pinned. That can leave one cell's modulus a fifth too high. The moduli are Voigt's averages, an upper bound. Neighbours are counted within 1.32 times the cation's usual distance to its three nearest anions, and their means are over the cations. The mean bond length averages each kind of bond's median. The formation energy is from the elements' crystals and molecules, whose runs had their own cutoff and k-meshes, with no correction. The electrons' responses are plain r²SCAN's. The spectrum is of independent electrons on a finer mesh, with the empty bands raised by HSE06's shift. Tauc's line is fitted where α is 30,000 to 200,000 per cm, and no gap is given where it ends well below the cells' lowest transitions. The index is at 633 nm, from ε∞ in a finite field, with that spectrum's dispersion.", "check_against_measurements": {"summary": "Against measurements on dense films and bulk glasses of oxides and oxynitrides, this method's mean error, and its root-mean-square error in a change, were: density 1% low and 5% (45 cases); Young's modulus 18% low and 21% (29 cases); index 1% high and 3% (34 cases); dielectric constant κ 3% low and 37% (76 cases); Tauc gap 13% low and 23% (31 cases, and 1 with no value). Over amorphous materials of all sorts, they were 1% high and 2% for 50 bond lengths, and 1% high and 13% for 53 coordination numbers. No formation energy or thermal conductivity was compared.", "properties": {"density": {"bar": "met", "least_change_taken_as_resolved": "12%"}, "Young's modulus": {"bar": "missed, with an error in a change of 21% (23% among films), against a bar of 11% and 64% for predicting no change", "least_change_taken_as_resolved": "26%"}, "refractive index": {"bar": "missed, with an error in a change of 4.1% among films, against a bar of 3.5% and 19% for predicting no change", "least_change_taken_as_resolved": "7%"}, "dielectric constant κ": {"bar": "missed, with an error in a change of 37% (45% among films), against a bar of 15% and 90% for predicting no change", "least_change_taken_as_resolved": "57%"}, "Tauc gap": {"bar": "missed, with an error in a change of 23%, against a bar of 9% and 39% for predicting no change", "least_change_taken_as_resolved": "26%"}, "mean bond length": {"bar": "missed, with an error in a change of 2.7% among films, against a bar of 2% and 22% for predicting no change", "least_change_taken_as_resolved": "4%"}, "mean coordination number": {"bar": "missed, with an error in a change of 13% (15% among films), against a bar of 10% and 69% for predicting no change", "least_change_taken_as_resolved": "17%"}}}, "atoms_in_the_cell": {"Al": 6, "Hf": 26, "O": 67, "Zr": 3}, "density_g_per_cm3": 8.497, "youngs_modulus_gpa": 159.475, "mean_coordination": 6.343, "mean_bond_length_angstrom": 2.08, "formation_energy_ev_per_atom": -3.665, "static_dielectric_constant": 17.597, "refractive_index": 2.063, "tauc_gap_ev": 5.502, "bulk_modulus_gpa": 116.328, "shear_modulus_gpa": 62.711, "electronic_dielectric_constant": 4.137, "hse06_gap_between_levels_at_gamma_ev": 5.268, "failures": [], "structure_from_the_learned_potential": {"cubic_cell_side_angstrom": 10.635, "positions_angstrom": {"Al": [[7.307, 7.787, 1.171], [8.491, 1.614, 10.307], [5.047, 9.281, 1.07], [1.274, 1.091, 4.124], [9.507, 0.861, 2.75], [4.014, 1.464, 4.322]], "Hf": [[2.046, 7.906, 6.103], [7.395, 4.567, 1.002], [4.353, 4.198, 9.317], [9.301, 6.054, 5.449], [2.531, 6.678, 1.294], [4.962, 9.567, 6.415], [10.235, 8.33, 3.347], [6.579, 3.815, 4.8], [0.166, 4.293, 2.99], [7.538, 10.626, 7.943], [6.015, 1.81, 2.008], [7.117, 9.998, 4.03], [9.604, 9.386, 0.18], [10.627, 4.401, 10.511], [9.982, 9.664, 6.174], [4.307, 0.924, 9.764], [9.871, 2.359, 5.888], [0.931, 4.764, 7.103], [3.274, 4.486, 4.804], [2.953, 3.263, 1.352], [4.649, 7.759, 9.128], [4.833, 7.497, 3.655], [6.171, 6.396, 6.556], [7.73, 3.98, 8.298], [9.399, 6.963, 8.709], [2.199, 10.02, 1.849]], "O": [[0.766, 2.719, 7.318], [5.95, 8.13, 7.624], [3.461, 6.195, 3.027], [2.764, 7.351, 9.988], [3.64, 5.054, 0.477], [0.937, 5.529, 1.275], [8.386, 7.756, 10.334], [2.778, 0.343, 3.498], [2.156, 4.115, 3.126], [0.851, 2.926, 1.316], [6.582, 3.707, 2.753], [4.761, 3.033, 5.08], [0.977, 9.187, 7.341], [9.361, 4.142, 7.086], [7.386, 2.513, 0.649], [0.006, 6.746, 6.849], [7.447, 5.638, 4.931], [4.667, 5.978, 8.229], [7.716, 0.841, 2.692], [0.47, 10.545, 2.805], [0.505, 5.531, 8.93], [4.935, 5.751, 4.989], [9.166, 10.289, 4.236], [9.908, 2.618, 9.73], [10.175, 6.277, 3.542], [9.139, 0.756, 6.958], [2.882, 4.058, 6.922], [3.683, 8.444, 5.036], [3.391, 8.612, 7.662], [0.037, 4.354, 5.101], [6.912, 6.263, 1.862], [0.955, 10.166, 0.065], [6.147, 8.202, 5.075], [8.003, 6.295, 7.399], [6.3, 4.544, 9.79], [2.385, 2.382, 4.92], [9.024, 8.024, 5.05], [0.128, 8.179, 9.622], [8.015, 2.599, 5.185], [4.687, 2.695, 0.193], [2.132, 5.973, 5.704], [1.134, 8.18, 1.898], [9.302, 4.323, 1.591], [6.22, 8.772, 2.473], [2.072, 3.341, 9.857], [5.83, 8.046, 0.085], [3.849, 0.563, 6.007], [5.461, 10.534, 8.367], [6.338, 4.318, 6.933], [4.163, 2.44, 2.714], [0.884, 8.768, 4.809], [9.681, 0.868, 0.916], [8.768, 5.135, 9.813], [7.566, 2.008, 8.666], [5.536, 0.286, 0.738], [10.389, 2.206, 3.691], [4.268, 2.414, 8.322], [8.782, 8.748, 1.936], [3.723, 8.584, 2.07], [8.818, 8.948, 7.735], [6.77, 10.455, 6.015], [0.601, 0.697, 5.682], [3.704, 9.593, 10.317], [8.242, 10.501, 9.871], [2.316, 0.674, 8.779], [2.712, 1.163, 0.814], [5.502, 0.555, 3.751]], "Zr": [[1.884, 9.12, 9.149], [0.981, 1.592, 10.288], [2.67, 1.977, 7.026]]}}, "structure_relaxed_by_dft": {"cubic_cell_side_angstrom": 10.631, "positions_angstrom": {"Al": [[7.299, 7.789, 1.181], [8.481, 1.606, 10.306], [5.049, 9.285, 1.067], [1.279, 1.078, 4.118], [9.505, 0.854, 2.757], [4.012, 1.462, 4.317]], "Hf": [[2.053, 7.906, 6.091], [7.385, 4.57, 1.005], [4.343, 4.199, 9.307], [9.302, 6.039, 5.448], [2.537, 6.68, 1.277], [4.955, 9.556, 6.387], [10.233, 8.312, 3.344], [6.565, 3.818, 4.811], [0.168, 4.29, 2.989], [7.529, 10.619, 7.939], [6.015, 1.812, 2.019], [7.125, 9.989, 4.033], [9.608, 9.383, 0.202], [10.615, 4.403, 10.513], [9.979, 9.651, 6.171], [4.301, 0.928, 9.767], [9.875, 2.352, 5.886], [0.931, 4.761, 7.107], [3.269, 4.479, 4.806], [2.946, 3.268, 1.355], [4.66, 7.788, 9.111], [4.863, 7.467, 3.628], [6.169, 6.393, 6.556], [7.729, 3.984, 8.304], [9.39, 6.972, 8.707], [2.207, 10.013, 1.839]], "O": [[0.77, 2.715, 7.315], [5.957, 8.138, 7.603], [3.467, 6.186, 3.01], [2.764, 7.366, 9.971], [3.631, 5.059, 0.459], [0.949, 5.523, 1.272], [8.395, 7.748, 10.354], [2.784, 0.332, 3.494], [2.152, 4.12, 3.123], [0.839, 2.931, 1.319], [6.567, 3.709, 2.757], [4.755, 3.023, 5.087], [0.976, 9.178, 7.331], [9.367, 4.141, 7.087], [7.381, 2.524, 0.648], [0.005, 6.745, 6.842], [7.444, 5.637, 4.935], [4.687, 5.993, 8.24], [7.716, 0.845, 2.698], [0.471, 10.536, 2.794], [0.492, 5.532, 8.928], [4.942, 5.728, 4.981], [9.169, 10.286, 4.238], [9.89, 2.617, 9.727], [10.175, 6.269, 3.541], [9.123, 0.751, 6.938], [2.885, 4.051, 6.929], [3.696, 8.417, 5.028], [3.392, 8.615, 7.647], [0.05, 4.354, 5.104], [6.862, 6.266, 1.877], [0.952, 10.166, 0.071], [6.153, 8.199, 5.054], [8.0, 6.288, 7.399], [6.298, 4.537, 9.781], [2.385, 2.379, 4.911], [9.026, 8.018, 5.049], [0.119, 8.195, 9.609], [8.024, 2.62, 5.178], [4.671, 2.706, 0.188], [2.141, 5.968, 5.711], [1.129, 8.176, 1.886], [9.293, 4.342, 1.596], [6.222, 8.782, 2.46], [2.053, 3.351, 9.86], [5.839, 8.059, 0.076], [3.846, 0.558, 6.002], [5.446, 10.505, 8.376], [6.335, 4.317, 6.935], [4.158, 2.441, 2.716], [0.886, 8.763, 4.8], [9.671, 0.87, 0.923], [8.755, 5.134, 9.819], [7.557, 2.002, 8.669], [5.531, 0.296, 0.74], [10.394, 2.2, 3.694], [4.261, 2.407, 8.323], [8.765, 8.747, 1.956], [3.733, 8.577, 2.072], [8.809, 8.939, 7.731], [6.767, 10.446, 6.012], [0.613, 0.688, 5.683], [3.696, 9.596, 10.333], [8.257, 10.491, 9.862], [2.314, 0.671, 8.778], [2.704, 1.174, 0.813], [5.504, 0.556, 3.753]], "Zr": [[1.878, 9.122, 9.138], [0.97, 1.595, 10.288], [2.672, 1.965, 7.023]]}}, "run_times": ["melt and quench on the learned potential PET-MAD-S 1.6 (with VASP's single points, to correct its pressure), 6 runs (100 to 102 atoms): 3,265 to 7,566 s each on 4 vCPUs (AMD EPYC, Intel Xeon).", "r²SCAN+rVV10 relaxation in VASP, 6 runs (100 to 102 atoms): 274 to 458 s each on 16 vCPUs (AMD EPYC, Intel Xeon).", "r²SCAN response to a field in VASP, 4 runs (100 to 102 atoms): 745 to 2,833 s each on 16 vCPUs (AMD EPYC, Intel Xeon).", "r²SCAN+rVV10 force constants in VASP, 4 runs (100 to 102 atoms): 513 to 777 s each on 16 vCPUs (AMD EPYC, Intel Xeon).", "r²SCAN+rVV10 elastic constants in VASP, 6 runs (100 to 102 atoms): 849 to 1,297 s each on 16 vCPUs (AMD EPYC, Intel Xeon).", "HSE06 levels in VASP, 4 runs (100 to 102 atoms): 192 to 214 s each on 16 vCPUs (AMD EPYC, Intel Xeon).", "r²SCAN optical spectrum in VASP, 4 runs (100 to 102 atoms): 576 to 693 s each on 16 vCPUs (AMD EPYC, Intel Xeon)."]}